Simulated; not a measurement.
{"formula": "IrIn3F", "space_group": "Cmmm", "property": "plasma frequency and Fermi velocity", "method": {"name": "r²SCAN+rVV10", "program": "The DFT code and BoltzTraP2 26.3.1", "known_error": "In our tests on 28 metals, its plasma frequencies missed the measured ones by 13% in the median and were mostly too high, most of all in the magnets Fe and FeSn, at 1.7 and 2.6 times the measured."}, "notes": ["BoltzTraP2 interpolated the bands from 342 irreducible k-points. The sums over the Fermi surface are at 300 K, without spin–orbit coupling. The plasma frequency is Drude's, unscreened. All electrons are taken to have one mean free path λ, which isn't calculated. Correlations that make electrons heavier are left out."], "structure": {"cell": {"a": 10.19, "b": 10.235, "c": 5.072}, "sites": [["Ir", "4i", 0, 0.2494, 0], ["In", "2a", 0, 0, 0], ["In", "2b", 0.5, 0, 0], ["In", "4e", 0.25, 0.25, 0], ["In", "4j", 0, 0.3101, 0.5], ["F", "4h", 0.3732, 0, 0.5]], "relaxed_in": "r²SCAN+rVV10", "starting_structure": "a calculated one from the Open Quantum Materials Database"}, "values": {"plasma_frequency_eV": 4.63, "rms_fermi_velocity_1e5_m_per_s": 8.65, "resistivity_times_mean_free_path_1e-16_ohm_m2": 21.3, "lowest_plasma_frequency_eV": 4.49, "highest_plasma_frequency_eV": 4.82, "resistivity_times_mean_free_path_along_best_axis_1e-16_ohm_m2": 19.9, "resistivity_times_mean_free_path_along_worst_axis_1e-16_ohm_m2": 23.3}, "ground_state": {"method": "r²SCAN+rVV10", "program": "dft", "energy_above_hull_meV_per_atom": 131, "magnetic_order": "none"}, "notes_on_the_results": {"notes": ["The plasma frequency is 4.82 eV along a, 4.56 along c and 4.49 along b, with a root mean square of 4.63. On their own k-mesh, these sums have 0.29 states per eV and atom at the Fermi level.", "The resistivity times λ is 19.9 × 10⁻¹⁶ Ω m² along c, 21.0 along a and 23.3 along b, with a harmonic mean of 21.3."]}, "run_times": {"this_property": ["r²SCAN+rVV10 single point with band energies, 5 runs (10 atoms, 160 k-points): from 8 s (bands at 63 k-points) to 16 s (bands at 320 k-points) on 16 vCPUs (AMD EPYC), summing to 62 s.", "BoltzTraP2, band interpolation and Boltzmann transport, 3 runs (10 atoms, 4 bands): from 7 s (142 irreducible k-points) to 8 s (342 irreducible k-points) on 4 vCPUs (Intel Xeon), summing to 23 s.", "Together these used 18 vCPU-minutes."]}}